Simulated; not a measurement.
{"title": "On α-AlF₃(01-12) with one added AlF₃ unit, one Al atom takes 1 Cl in exchange for the surface's halide", "sort": "ligand exchange", "process": "A model of a step in thermal atomic layer etching. Materials and reagents are varied systematically, so this pair needn't be a known or workable etch.", "surface": "α-AlF₃(01-12) with one added AlF₃ unit. The reacting atom is the added Al. It starts with 5 F as neighbours, of which 1 F is terminal.", "notation": "Each energy is that of its equation's right side less the left, so it's negative where energy is released. What isn't in square brackets is a gas.", "series": [{"series": "On fluorides and fluorinated surfaces, a metal atom takes 1 Cl in exchange for the surface's halide", "what_changes": "the surface", "here": "α-AlF₃(01-12) with one added AlF₃ unit"}, {"series": "On surfaces of AlF₃, a metal atom takes 1 Cl in exchange for the surface's halide", "what_changes": "the face or the site", "here": "α-AlF₃(01-12) with one added AlF₃ unit"}, {"series": "On α-AlF₃(01-12) with one added AlF₃ unit, one Al atom takes 1 of an anionic ligand in exchange for the surface's halide", "what_changes": "the ligand", "here": "Cl"}, {"series": "On α-AlF₃(01-12) with one added AlF₃ unit, one Al atom takes one Cl after another", "what_changes": "their number", "here": 1}], "method": {"slab": "The slab was cut from the crystal, at r²SCAN+rVV10's lattice, as a stoichiometric and nonpolar one whose ending the learned potential PET-MAD chose. Both its sides were relaxed in r²SCAN+rVV10 before its lowest atoms were held. One formula unit was then put on top, in the lowest place that the potential found, as a model of a rough surface. For this record DFT relaxed all but the 56 held atoms of the slab's 196 (Al₄₉F₁₄₇), in a periodic cell of 13.87 by 13.87 Å at 88° (1.92 nm²) that is 32.5 Å high.", "dft": "Plane-wave PAW DFT in our DFT code, with a cutoff of 570 eV (around which the plane waves fade out), the Γ point alone, Gaussian smearing of 0.02 eV and a dipole correction. Each gas is one molecule in a box, at the same cutoff. Structures were converged on r²SCAN+rVV10's own forces, to 0.03 eV/Å unless a doubt says otherwise, by our optimiser, in which a learned potential only chooses the next point. Each energy is then a single point with a search for lower electronic states, magnetic ones included. The values in HSE06-D3(BJ), rev-vdW-DF2, RPBE and ωB97M-V are such single points on r²SCAN+rVV10's structures, and not those methods' own minima or saddles. RPBE has no dispersion term, so can put a state that dispersion binds, as it does a large adsorbed molecule, far too high.", "search": "Each changed surface was searched with the potential PET-MAD-S 1.6, learned from r²SCAN without spin, with D3(BJ) added, in 144 to 480 relaxations from random starts, short hot dynamics, ligands placed anew and hops of anions. Only forms in which every ligand is whole and bonded to the reacting atom, and no other metal atom has moved by over 1.6 Å, were counted. Those counts include a deeper search, from new starts and with more moves of anions, for the surface without its Al atom and 3 F. The vacancy was also searched without the limit on moves, which gained 0.1 eV at most. Molecules' shapes and spins were searched with the learned potential OrbMol-v2. DFT relaxed the lowest one or few of each, and its own lowest is given. A lower form may exist.", "crystal": "The bulk crystal is AlF₃ in the space group R-3c, relaxed in r²SCAN+rVV10, with a 5×5×5 mesh of k-points."}, "known_errors": ["This sort missed our check against the temperatures at which chlorosilanes and TiCl₄ begin to etch fluoride powders, which tests only an order. Over 17 cases, the energy of an atom's whole removal from one flat face in r²SCAN+rVV10 put 28 of 38 like pairs (74%) in the measured order, where the mark was 75% and chance gives 50%. Those cases rest on seven slabs, and no other ligand or sort of surface was tested.", "A search with twice the effort and another seed led DFT to a form of one of the changed surfaces over 0.1 eV lower in 11 of 46 repeated cases (by up to 1.33 eV). Those repeats were made without any deeper search. On halides, slabs with 1.5 to 2.1 times the atoms changed 12 cases' energies by 0.076 eV on average (2.1% of their mean size), and by at most 0.22. VASP, on the same structures and where it found the same total moments, changed 26 cases' energies by 0.035 eV on average (1.3% of their mean size), and by at most 0.18. A finer k-mesh changed 24 cases' energies by 0.007 eV on average (0.2% of their mean size), and by at most 0.08.", "With two or more ligands on the atom, one search alone can miss a far lower form. ", "Molecules and crystals passed our check of the changes between like cases, against measured or tabulated enthalpies, which include the vibrations that these energies lack. r²SCAN+rVV10's mean errors, with their shares of the enthalpies' mean size, were 0.17 eV (5%) for 19 sublimations of halides, 0.10 eV (9%) for 13 gaseous dimers and adducts, 0.31 eV (33%) for 9 gas reactions that each exchange two to four F for Cl (half of it from InF₃ alone) and 0.33 eV (35%) for 4 reactions that form gaseous acetylacetonates. In the first two groups its values mostly lie above the enthalpies. On r²SCAN+rVV10's structures the four shares were 4, 8, 50 and 52% in HSE06-D3(BJ); 11, 10, 39 and 46% in rev-vdW-DF2; 43, 42, 41 and 53% in RPBE; 4, 5, 35 and 24% in ωB97M-V.", "Energies are electronic ones, extrapolated to no smearing, with no zero-point, thermal or entropy terms and no spin–orbit coupling. They hold for this slab and coverage, and the slab's size wasn't varied for this case.", "These are differences between minima. No barrier was calculated, nor any decomposition of the ligands, and each gas is the one written molecule, though some would condense or form larger ones."], "values": [{"quantity": "energy to take up the last ligand from its acid", "definition": "[the starting surface] + HCl → [the surface with 1 Cl on its Al atom and 1 F fewer] + HF", "eV": {"r²SCAN+rVV10": 0.32, "HSE06-D3(BJ)": 0.22, "rev-vdW-DF2": 0.32, "RPBE": 0.3, "ωB97M-V": 0.29}, "agreement": "The 4 methods with dispersion agree on the sign, and span 0.10 eV, or 31% of r²SCAN+rVV10's value. RPBE, without dispersion, has the same sign as r²SCAN+rVV10."}, {"quantity": "energy for the atom to leave with its ligands", "definition": "[the surface with 1 Cl on its Al atom and 1 F fewer] → [the surface without its Al atom and 3 F] + AlF₂Cl", "eV": {"r²SCAN+rVV10": 3.41, "HSE06-D3(BJ)": 3.12, "rev-vdW-DF2": 2.77, "RPBE": 1.71, "ωB97M-V": 3.24}, "agreement": "The 4 methods with dispersion agree on the sign, and span 0.64 eV, or 19% of r²SCAN+rVV10's value. RPBE, without dispersion, has the same sign as r²SCAN+rVV10."}, {"quantity": "energy for the atom to leave as its plain halide", "definition": "[the starting surface] → [the surface without its Al atom and 3 F] + AlF₃", "eV": {"r²SCAN+rVV10": 3.51, "HSE06-D3(BJ)": 3.19, "rev-vdW-DF2": 2.85, "RPBE": 1.82, "ωB97M-V": 3.32}, "agreement": "The 4 methods with dispersion agree on the sign, and span 0.66 eV, or 19% of r²SCAN+rVV10's value. RPBE, without dispersion, has the same sign as r²SCAN+rVV10."}, {"quantity": "energy of the whole removal from this site", "definition": "[the starting surface] + HCl → [the surface without its Al atom and 3 F] + AlF₂Cl + HF", "eV": {"r²SCAN+rVV10": 3.73, "HSE06-D3(BJ)": 3.35, "rev-vdW-DF2": 3.09, "RPBE": 2.01, "ωB97M-V": 3.53}, "agreement": "The 4 methods with dispersion agree on the sign, and span 0.64 eV, or 17% of r²SCAN+rVV10's value. RPBE, without dispersion, has the same sign as r²SCAN+rVV10."}, {"quantity": "energy of the whole removal from the bulk crystal", "definition": "[one Al atom's share of the bulk crystal] + HCl → AlF₂Cl + HF", "eV": {"r²SCAN+rVV10": 3.64, "HSE06-D3(BJ)": 3.29, "rev-vdW-DF2": 3.07, "RPBE": 2.01, "ωB97M-V": 3.46}, "agreement": "The 4 methods with dispersion agree on the sign, and span 0.57 eV, or 16% of r²SCAN+rVV10's value. RPBE, without dispersion, has the same sign as r²SCAN+rVV10."}, {"quantity": "dimerisation energy of the product", "definition": "2 AlF₂Cl → (AlF₂Cl)₂", "eV": {"r²SCAN+rVV10": -2.2, "HSE06-D3(BJ)": -2.05, "rev-vdW-DF2": -1.88, "RPBE": -1.54, "ωB97M-V": -2.08}, "agreement": "The 4 methods with dispersion agree on the sign, and span 0.32 eV, or 15% of r²SCAN+rVV10's value. RPBE, without dispersion, has the same sign as r²SCAN+rVV10."}, {"quantity": "energy to take up the last ligand from another reagent", "definition": "[the starting surface] + SiCl₄ → [the surface with 1 Cl on its Al atom and 1 F fewer] + SiFCl₃", "eV": {"r²SCAN+rVV10": -0.23, "HSE06-D3(BJ)": -0.21, "rev-vdW-DF2": -0.16, "RPBE": -0.16, "ωB97M-V": -0.24}, "agreement": "The 4 methods with dispersion agree on the sign, and span 0.08 eV, or 35% of r²SCAN+rVV10's value. RPBE, without dispersion, has the same sign as r²SCAN+rVV10."}, {"quantity": "energy of the whole removal from this site by that reagent", "definition": "[the starting surface] + SiCl₄ → [the surface without its Al atom and 3 F] + AlF₂Cl + SiFCl₃", "eV": {"r²SCAN+rVV10": 3.18, "HSE06-D3(BJ)": 2.91, "rev-vdW-DF2": 2.61, "RPBE": 1.55, "ωB97M-V": 3.01}, "agreement": "The 4 methods with dispersion agree on the sign, and span 0.57 eV, or 18% of r²SCAN+rVV10's value. RPBE, without dispersion, has the same sign as r²SCAN+rVV10."}], "states": {"about": "All of these are r²SCAN+rVV10's, unless a key names another method. An atom's number is its place in the cell, and a bonded neighbour is any atom within about 1.3 times the sum of the covalent radii. A slab's gap and edges are those of the whole thin slab at its k-points, surface states and underside included, so they aren't the material's own. Where a molecule has no bound empty level, its LUMO is a state of its box. The dipole is the whole cell's, and is positive where its positive end is on top. Numbers differ from state to state. Positions are those of the reacting atom, its ligands and their bonded neighbours, or of the atoms around a vacancy, with the vacuum along +z.", "each": [{"state": "the starting surface", "formula": "Al₄₉F₁₄₇", "bonded_neighbours_Å": {"Al193": "F195 1.63, F181 1.83, F196 1.84, F194 1.84, F183 1.85"}, "bonds_that_tie_it_to_the_surface_Å": {"Al193": [1.83, 1.84, 1.84, 1.85]}, "bader_charges_e": {"Al193": 2.64}, "gap_eV": {"r²SCAN+rVV10": 6.67, "HSE06-D3(BJ)": 8.11}, "band_edges_from_the_vacuum_eV": {"r²SCAN+rVV10": {"highest_filled": -9.94, "lowest_empty": -3.27}, "HSE06-D3(BJ)": {"highest_filled": -11.13, "lowest_empty": -3.02}}, "dipole_e_Å": 0.18, "positions_Å": "F181 3.50 0.83 16.38; F183 1.04 3.36 16.57; Al193 2.30 2.06 16.99; F194 1.07 0.82 16.41; F195 2.34 2.02 18.61; F196 3.59 3.25 16.41"}, {"state": "the surface with 1 Cl on its Al atom and 1 F fewer", "formula": "Al₄₉ClF₁₄₆", "other_starts_relaxed_by_dft_lie_higher_by_eV": [0.23, 0.45], "bonded_neighbours_Å": {"Al193": "F181 1.83, F194 1.85, F195 1.85, F183 1.86, Cl196 2.06"}, "bonds_that_tie_it_to_the_surface_Å": {"Al193": [1.83, 1.85, 1.85, 1.86]}, "ligands'_bonds_to_metal_atoms_Å": ["Cl: Cl196–Al193 2.06"], "rise_from_its_starting_place_Å": 0.03, "bader_charges_e": {"Al193": 2.6, "Cl196": -0.81}, "gap_eV": {"r²SCAN+rVV10": 5.62, "HSE06-D3(BJ)": 6.56}, "band_edges_from_the_vacuum_eV": {"r²SCAN+rVV10": {"highest_filled": -8.82, "lowest_empty": -3.2}, "HSE06-D3(BJ)": {"highest_filled": -9.51, "lowest_empty": -2.95}}, "dipole_e_Å": 0.25, "positions_Å": "F181 3.50 0.83 16.38; F183 1.05 3.36 16.57; Al193 2.30 2.06 17.02; F194 1.07 0.82 16.40; F195 3.58 3.25 16.41; Cl196 2.35 2.00 19.08"}, {"state": "HCl", "formula": "HCl", "bonded_neighbours_Å": {"H1": "Cl2 1.28"}, "bader_charges_e": {"H1": 0.29, "Cl2": -0.29}}, {"state": "HF", "formula": "HF", "bonded_neighbours_Å": {"H1": "F2 0.92"}, "bader_charges_e": {"H1": 0.72, "F2": -0.72}}, {"state": "the surface without its Al atom and 3 F", "formula": "Al₄₈F₁₄₄", "bonded_neighbours_Å": {"F180": "Al35 1.66", "F192": "Al45 1.66", "Al45": "F192 1.66, F173 1.84, F169 1.84, F182 1.85, F174 1.86, F168 1.90", "Al34": "F150 1.73, F173 1.76, F149 1.76, F148 1.76, F152 1.76", "Al47": "F146 1.73, F65 1.75, F169 1.76, F145 1.76, F175 1.76", "F182": "Al16 1.76, Al45 1.85", "Al16": "F101 1.73, F102 1.75, F100 1.76, F182 1.76, F103 1.76"}, "gap_eV": {"r²SCAN+rVV10": 6.76, "HSE06-D3(BJ)": 8.2}, "dipole_e_Å": 0.0, "positions_Å": "Al16 -2.95 3.88 14.53; Al34 3.98 3.88 14.53; Al45 0.55 3.86 14.92; Al47 0.38 0.41 14.53; F180 3.59 0.81 16.50; F182 -1.21 4.09 14.41; F192 0.24 4.27 16.49"}, {"state": "AlF₂Cl", "formula": "AlClF₂", "bonded_neighbours_Å": {"Al1": "F2 1.63, F3 1.63, Cl4 2.06"}, "bader_charges_e": {"Al1": 2.55, "F2": -0.87, "F3": -0.87, "Cl4": -0.81}, "homo_lumo_gap_eV": {"r²SCAN+rVV10": 6.95, "HSE06-D3(BJ)": 7.63}, "positions_Å": "Al1 8.05 7.89 8.24; F2 7.26 8.00 6.82; F3 8.28 6.42 8.90; Cl4 8.73 9.58 9.19"}, {"state": "AlF₃", "formula": "AlF₃", "bonded_neighbours_Å": {"Al1": "F4 1.63, F3 1.63, F2 1.63"}, "bader_charges_e": {"Al1": 2.6, "F4": -0.87}}, {"state": "(AlF₂Cl)₂", "formula": "Al₂Cl₂F₄", "bonded_neighbours_Å": {"Al1": "F2 1.63, F3 1.80, F7 1.80, Cl4 2.06", "Al5": "F6 1.63, F7 1.80, F3 1.80, Cl8 2.06"}, "bader_charges_e": {"Al1": 2.58, "Al5": 2.58, "F7": -0.9, "Cl8": -0.81}}, {"state": "SiCl₄", "formula": "SiCl₄", "bonded_neighbours_Å": {"Si1": "Cl3 2.02, Cl2 2.02, Cl5 2.02, Cl4 2.02"}, "bader_charges_e": {"Si1": 3.03, "Cl5": -0.76}}, {"state": "SiFCl₃", "formula": "SiCl₃F", "bonded_neighbours_Å": {"Si1": "F2 1.57, Cl3 2.01, Cl4 2.01, Cl5 2.01"}, "bader_charges_e": {"Si1": 3.14, "F2": -0.86, "Cl5": -0.76}}]}, "run_times": ["r²SCAN+rVV10 relaxation in our DFT code, with the learned potential PET-MAD choosing the steps, 6 runs (192 to 196 atoms): 95 to 162 s each on 16 vCPUs (AMD EPYC).", "r²SCAN+rVV10 single point in our DFT code, with a search for lower electronic states, 6 runs (192 to 196 atoms): 96 to 161 s each on 16 vCPUs (AMD EPYC).", "search for low forms with the learned potential PET-MAD and D3(BJ), 5 runs (192 to 196 atoms): 1,807 to 7,269 s each on 16 vCPUs (AMD EPYC, Intel Xeon).", "search for low forms with the learned potential PET-MAD and D3(BJ) (196 atoms): 4,768 s on 32 vCPUs (AMD EPYC).", "rev-vdW-DF2 single point in our DFT code, with a search for lower electronic states, 4 runs (192 to 196 atoms): 75 to 115 s each on 16 vCPUs (AMD EPYC).", "RPBE single point in our DFT code, with a search for lower electronic states, 4 runs (192 to 196 atoms): 58 to 93 s each on 16 vCPUs (AMD EPYC, Intel Xeon).", "HSE06-D3(BJ) single point in our DFT code, with a search for lower electronic states, 2 runs (196 atoms): 17 to 22 s each on one H200.", "ωB97M-V single point in our DFT code, with a search for lower electronic states, 2 runs (196 atoms): 52 s each on one H200.", "search for a molecule's low forms with the learned potential OrbMol-v2, 7 runs (2 to 7 atoms): 9 to 26 s each on 8 vCPUs (AMD EPYC).", "r²SCAN+rVV10 relaxation of a molecule in our DFT code, with the learned potential OrbMol-v2 choosing the steps, 7 runs (2 to 8 atoms): 12 to 20 s each on 16 vCPUs (AMD EPYC).", "r²SCAN+rVV10 single point of a molecule in our DFT code, with a search for lower electronic states, 7 runs (2 to 8 atoms): 29 to 42 s each on 8 vCPUs (AMD EPYC).", "rev-vdW-DF2 single point of a molecule in our DFT code, with a search for lower electronic states, 7 runs (2 to 8 atoms): 18 to 26 s each on 8 vCPUs (AMD EPYC).", "RPBE single point of a molecule in our DFT code, with a search for lower electronic states, 7 runs (2 to 8 atoms): 9 to 14 s each on 8 vCPUs (AMD EPYC).", "HSE06-D3(BJ) single point of a molecule in our DFT code, with a search for lower electronic states, 6 runs (2 to 5 atoms): 17 to 28 s each on 8 vCPUs (AMD EPYC).", "ωB97M-V single point of a molecule in our DFT code, with a search for lower electronic states, 6 runs (2 to 5 atoms): 59 to 99 s each on 8 vCPUs (AMD EPYC).", "HSE06-D3(BJ) single point in our DFT code, with a search for lower electronic states, 2 runs (192 atoms): 418 to 428 s each on 16 vCPUs (AMD EPYC).", "ωB97M-V single point in our DFT code, with a search for lower electronic states, 2 runs (192 atoms): 1,727 to 2,219 s each on 16 vCPUs (AMD EPYC).", "HSE06-D3(BJ) single point of a molecule in our DFT code, with a search for lower electronic states (8 atoms): 12 s on one H200.", "ωB97M-V single point of a molecule in our DFT code, with a search for lower electronic states (8 atoms): 16 s on one H200.", "r²SCAN+rVV10 single point of the bulk crystal in our DFT code, with a search for lower electronic states (8 atoms): 4 s on 16 vCPUs (AMD EPYC).", "rev-vdW-DF2 single point of the bulk crystal in our DFT code, with a search for lower electronic states (8 atoms): 4 s on 16 vCPUs (AMD EPYC).", "RPBE single point of the bulk crystal in our DFT code, with a search for lower electronic states (8 atoms): 3 s on 16 vCPUs (AMD EPYC).", "HSE06-D3(BJ) single point of the bulk crystal in our DFT code, with a search for lower electronic states (8 atoms): 42 s on 16 vCPUs (AMD EPYC).", "ωB97M-V single point of the bulk crystal in our DFT code, with a search for lower electronic states (8 atoms): 23 s on one H200."]}